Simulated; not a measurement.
{"formula": "Pu(OH)2Br", "space_group": "P2_1/m", "property": "magnetic ordering temperature, exchange couplings and magnons", "method": {"name": "r²SCAN+U (U = 1 eV on Pu) fit to collinear orders' energies, with a classical Monte Carlo", "program": "The DFT code and UppASD 6.0.2", "known_error": "Our tests had too few crystals with such spins to give its error."}, "notes": ["The couplings are from the energies of collinear orders, with the relaxed crystal held. 21 runs were made, in cells of up to 24 atoms. The k-meshes have 27 to 54 points.", "The Curie–Weiss temperature is much rougher than an ordering temperature, and can have the wrong sign where couplings compete.", "With the same couplings, quantum spins S would have mean-field and Curie–Weiss temperatures (S + 1)/S times as large as these classical ones.", "With a U the couplings and magnons may still be too strong. Classical spins order too low, which can hide that in the temperature.", "The remaining notes are on the crystal's structure and ground state.", "With spin–orbit coupling a gap in r²SCAN+U is usually too narrow, so it needn't be nearer the real one than the gap without.", "r²SCAN+U can choose the wrong magnetic order, or give one to a crystal that really has none."], "caution": "Some of these results are doubtful; see the notes after them.", "values": {"neel_temperature_K": null}, "structure": {"cell": {"a": 6.277, "b": 3.952, "c": 7.114, "beta": 113.06}, "sites": [["Pu", "2e", 0.1875, 0.25, 0.3727], ["O", "2e", 0.0722, 0.25, 0.6578], ["O", "2e", 0.6053, 0.25, 0.4302], ["H", "2e", 0.1961, 0.25, 0.7923], ["H", "2e", 0.6121, 0.25, 0.2968], ["Br", "2e", 0.733, 0.25, 0.9432]], "relaxed_in": "r²SCAN+U (U = 1 eV on Pu)", "starting_structure": "a calculated one, made by putting other elements into a structure from the Materials Project or the Crystallography Open Database and relaxing it with the learned potential PET-OMat"}, "ground_state": {"method": "r²SCAN+U", "program": "dft", "energy_above_hull_meV_per_atom": 0, "magnetic_order": "antiferromagnetic"}, "notes_on_the_results": {"notes": ["Because of the f moments of Pu, none of the figures below is given as a value.", "They are fitted to E = −Σ J e·e over pairs of unit vectors, so a positive J favours parallel spins. There are 9 couplings, out to 8.0 Å, which take in those of longer bonds. Of the couplings, 2 are too small to tell from none, and taken as none. The fit has no separate term for 4 bonds within that reach, the shortest at 6.88 Å, so their couplings are either missing or taken in by others. The model lacks a coupling between spins two steps apart along a row of neighbours, at 7.9 Å, which no order in a merely doubled cell can show. The fit misses the energies by 0.02 meV per spin, where those energies span 1.6 meV per spin. With only 7 of the couplings it misses by 0.05, so the others may be standing in for something else, and the results are rough. The spins are Pu 5.0 μB, by the orders' net moments. Spin–orbit coupling is left out, and the functional describes the f moments of Pu badly, so what follows may be far from the truth.", "The chief couplings in meV, each with the first atom's number of such neighbours and how their spins lie: Pu–Pu +0.12 (2 at 3.95 Å, parallel), −0.07 (2 at 4.01 Å, opposed), −0.32 (2 at 4.12 Å, opposed), +0.40 (2 at 5.27 Å, parallel), +0.04 (2 at 6.28 Å, parallel), +0.04 (2 at 7.42 Å, opposed), +0.02 (2 at 7.98 Å, parallel).", "All of one atom's couplings add up to: Pu +1.86 meV. In such a sum each counts as positive where it favours this order. In the model, parallel spins lie 0.69 meV per spin above this order, with the structure held.", "In the model this order is stable against every small turn, so no spiral, canting or other order lies lower. But the coupling that the model lacks, two steps along a row, can turn such an order into a spiral, and usually lowers the ordering temperature. So a spiral isn't ruled out for the crystal.", "In a classical Monte Carlo (UppASD) it orders at 5.0 K, against 7.2 K in mean field. The Curie–Weiss temperature is +1.8 K for these classical spins.", "Magnons, by UppASD's linear spin-wave theory without anisotropy: their band is 0.98 meV wide, and long waves travel at 0.20 km/s in the fastest direction and 0.14 in the slowest.", "The remaining notes are on the crystal's structure and ground state.", "The ground state's moments on plutonium are the spins alone, without the orbital moments that spin–orbit coupling brings. The real moments on plutonium, and their order, may be quite different, or they may vanish."]}, "run_times": {"this_property": ["r²SCAN+U single point, 15 runs (spin-polarised): from 47 s (12 atoms, 54 k-points) to 4.0 min (24 atoms, 30 k-points) on 4 vCPUs (Intel Xeon), summing to 23 min.", "r²SCAN+U single point, 6 runs (24 atoms, spin-polarised): from 18 s (36 k-points) to 40 s (30 k-points) on 16 vCPUs, summing to 3.0 min.", "UppASD, classical Heisenberg Monte Carlo temperature scan with the model's ground state and spin waves (4 spins and 28 couplings per cell, supercells of some thousands of spins): 17 s on 16 vCPUs (AMD EPYC).", "Together these used 2.4 vCPU-hours."]}}